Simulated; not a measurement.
{"formula": "SrCoAuP", "space_group": "P4/nmm", "property": "plasma frequency and Fermi velocity", "method": {"name": "r²SCAN", "program": "The DFT code and BoltzTraP2 26.3.1", "known_error": "In our tests on 28 metals, its plasma frequencies missed the measured ones by 13% in the median and were mostly too high, most of all in the magnets Fe and FeSn, at 1.7 and 2.6 times the measured."}, "notes": ["BoltzTraP2 interpolated the bands from 180 irreducible k-points. The sums over the Fermi surface are at 300 K, without spin–orbit coupling. The plasma frequency is Drude's, unscreened. All electrons are taken to have one mean free path λ, which isn't calculated. Correlations that make electrons heavier are left out.", "These are the figures of the magnetic order that is given, and can change much with that order.", "The remaining notes are on the crystal's structure and ground state.", "r²SCAN puts the magnetic metals Cr, Fe and Co too low in energy beside many of their compounds, so one that has been made can seem unstable, most of all where that element is among its competing phases.", "r²SCAN can give a metal moments that are too large, or that the real one lacks, and can choose the wrong order."], "caution": "The crystal's structure or ground state is in some doubt; see the notes after the results.", "structure": {"origin_choice": 2, "cell": {"a": 3.847, "c": 10.695}, "sites": [["Sr", "2c", 0.25, 0.25, 0.2525], ["Co", "2a", 0.75, 0.25, 0], ["Au", "2b", 0.75, 0.25, 0.5], ["P", "2c", 0.25, 0.25, 0.8969]], "relaxed_in": "r²SCAN", "starting_structure": "a calculated one from the Alexandria database"}, "values": {"plasma_frequency_eV": 4.06, "rms_fermi_velocity_1e5_m_per_s": 4.93, "resistivity_times_mean_free_path_1e-16_ohm_m2": 16.6, "lowest_plasma_frequency_eV": 1.67, "highest_plasma_frequency_eV": 4.83, "resistivity_times_mean_free_path_along_best_axis_1e-16_ohm_m2": 12.3, "resistivity_times_mean_free_path_along_worst_axis_1e-16_ohm_m2": 57.1}, "ground_state": {"method": "r²SCAN", "program": "dft", "energy_above_hull_meV_per_atom": 61, "magnetic_order": "antiferromagnetic", "kind_of_order_is_decided_in_this_method": false}, "notes_on_the_results": {"notes": ["The plasma frequency is 4.83 eV in the ab plane and 1.67 along c, with a root mean square of 4.06. On their own k-mesh, these sums have 0.51 states per eV and atom at the Fermi level.", "The resistivity times λ is 12.3 × 10⁻¹⁶ Ω m² in the ab plane and 57.1 along c, with a harmonic mean of 16.6.", "The remaining notes are on the crystal's structure and ground state.", "The magnetic order is undecided, since the lowest states are too close to rank with confidence."]}, "run_times": {"this_property": ["r²SCAN single point with band energies, 5 runs (16 atoms, 392 k-points, spin-polarised): from 34 s (bands at 44 k-points) to 2.0 min (bands at 320 k-points) on 16 vCPUs (AMD EPYC), summing to 6.4 min.", "BoltzTraP2, band interpolation and Boltzmann transport, 3 runs (16 atoms, 16 bands): from 7 s (44 irreducible k-points) to 8 s (180 irreducible k-points) on 4 vCPUs (AMD EPYC), summing to 23 s.", "Together these used 1.7 vCPU-hours."]}}